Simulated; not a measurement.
{"film": "amorphous In–Ga–Zn oxide (In:Ga:Zn = 2:1:1)", "defect": "an oxygen vacancy", "method": "Plane-wave PAW DFT in VASP 6.6.1, with the potentials In_d, Ga_d_GW, Zn, O and H, at 450 eV, in a periodic amorphous cell of about 72 metal atoms, made self-consistent at the one k-point (¼, ¼, ¼). Each run begins with a rough one in PBEsol, which in a charged cell gives a BRMIX warning, as it starts from neutral atoms. Every run is a single point at a structure that r²SCAN relaxed in our DFT code, in a cell that a learned potential had quenched. A defect's structure is a minimum from a search about one site. It needn't be the lowest there, nor its charge the stable one. The cell has one defect for about 100 O, and a uniform background cancels any charge. Its O are matched to the perfect film's by the least movement, which also names any vacant site, and a distance from the defect is from the nearest of that site and its H. r²SCAN and LAK are meta-GGAs, and HSE06 is a screened hybrid. A quadrupole coupling, as NMR sees it, is C_Q = eQV_zz/h, where V_zz is the largest principal value in size of the electric field gradient at the nucleus, with the atoms at rest and no spin. η is that tensor's asymmetry, from 0 to 1, and near 1 the sign of C_Q means little. Q is 2.85783 for ²H, −25.58 for ¹⁷O, 772 for ¹¹⁵In, 107 for ⁷¹Ga and 122 for ⁶⁷Zn, in mb (Pyykkö, Mol. Phys. 116, 1328, 2018), the last good to 8%. The cores are frozen, so their polarisation is left out. The atoms described are any H, any hydroxyl's O, the nearest metal to any H on metal and, where electrons are trapped, the nearby metal or pair of metals whose spheres gain most s electrons in r²SCAN. Beside an H, those must also match the metals that hold the electrons in our DFT code. If that leaves no O or no metal, the most changed one is added, which is that within 4 Å whose 1s level the defect moves most, up or down. In, Ga and Zn count as bonded to O within 2.65, 2.35 and 2.5 Å, and to H within 2.45, 2.2 and 2.25, and H to O within 1.3.", "film's_making": "The film is modelled by 8 cubic, periodic and stoichiometric cells of 171 atoms, with no surface and no hydrogen of their own. A learned potential cooled each from a melt, at 10 K/ps from 1,900 to 700 K, at no pressure. r²SCAN relaxed the cells to zero pressure, though a cube keeps a shear stress of about 1 GPa, and aged them: it put a vacancy (neutral, and +2) or a proton at each O, or a hydride beside each metal atom, relaxed, undid that and relaxed again, and kept any form that was over 0.04 eV lower with no O–O or metal–metal bond. A wider search can still find lower ones. A sputtered or ALD film isn't made so, and its structure may differ.", "known_errors": "Against PySCF's r²SCAN with all electrons in 11 small molecules, the gradients at In, Ga and Zn were on average 10 to 12% too small with the usual potentials, and 2 to 4% with semicore ones, which free the next s and p shells. With either they were about 4% too small at O, and 3% too large at H. In four cells of amorphous InGaZnO₄, semicore potentials raised In's by 10%, Ga's by 9% and Zn's by 4%. No value here is corrected for that. In five defects' cells with the usual potentials, a cutoff of 600 eV or four k-points moved an element's in r²SCAN by under 1% on average. No larger cell was tried, and no second code has repeated a film.", "lab_check": "Against seven measured couplings of Zn, Ga and O in crystalline oxides and hydroxides, r²SCAN's median miss was 20%, which misses our bar of 15%, LAK's 20% and HSE06's 18%. r²SCAN's were 20 to 26% too small at three Ga, 43% at the one Zn, and up to 17% too large at three O. With semicore potentials, which we tried afterwards, its median miss was 18%. We found none at In or H, or in a film.", "series": "Quadrupole couplings: oxygen vacancies in amorphous In–Ga–Zn oxide (In:Ga:Zn = 2:1:1)", "cell": {"name": "cell 6, site 99", "atoms_with_no_defect": "In36 Ga18 Zn18 O99", "side_Å": 13.0, "film's_density_g/cm³": 6.1}, "charge": "0", "metals_about_the_vacant_site_in_the_perfect_film": "In2Ga", "atoms_within_4_Å_of_the_defect_or_described_below,_by_their_numbers_in_this_cell,_xyz_in_Å": "the vacant site: 0.00 0.00 0.00; Ga 36: -1.12 1.19 -0.07; In 33: 1.63 0.31 -0.26; In 8: -1.06 -1.45 -1.34; O 153: -2.29 0.23 -1.21; O 144: -1.98 1.46 1.51; O 122: -0.62 2.83 -0.77; O 117: -0.17 -0.13 -3.02; O 124: 0.77 -2.53 -1.68; O 163: 2.83 -1.54 -0.41; O 155: -1.28 -1.51 2.84; O 83: 3.28 0.42 1.10; O 94: 2.29 2.59 -0.54; O 95: 2.61 0.52 -2.27; O 105: -2.46 -2.78 -0.43; O 160: 1.87 -1.44 2.92; Zn 58: 0.90 3.71 0.26; In 21: 1.79 -1.20 -3.24; Ga 51: 2.14 -3.24 -0.31", "nuclei": [{"nucleus": "¹⁷O of atom 153", "is": "the most changed O within 4 Å", "neighbours_(and_how_many_O_each_metal_has)": "Ga at 1.89 Å (3 O), Zn at 1.98 Å (4 O), In at 2.09 Å (5 O)", "from_the_defect_Å": 2.6, "in_the_perfect_film": "Ga at 1.86 Å (4 O), Zn at 1.92 Å (4 O), In at 2.14 Å (6 O)", "moved_from_there_Å": 0.13, "in_the_perfect_film_in_r²SCAN": {"C_Q_MHz": 4.81, "η": 0.93}, "C_Q_MHz": {"r²SCAN": 5.88, "LAK": 5.51, "HSE06": 6.05}, "η": {"r²SCAN": 0.64, "LAK": 0.66, "HSE06": 0.61}}, {"nucleus": "¹¹⁵In of atom 33", "is": "a metal with a share of the trapped electrons", "neighbours": "O at 2.14, 2.21, 2.25 and 2.40 Å; nearest metal Ga at 2.89 Å", "from_the_defect_Å": 1.68, "in_the_perfect_film": "O at 2.05, 2.07, 2.14, 2.14 and 2.26 Å; nearest metal Ga at 3.17 Å", "moved_from_there_Å": 0.37, "s_electrons_gained_in_r²SCAN": 0.12, "in_the_perfect_film_in_r²SCAN": {"C_Q_MHz": -147, "η": 0.11}, "C_Q_MHz": {"r²SCAN": -291, "LAK": -299, "HSE06": -312}, "η": {"r²SCAN": 0.07, "LAK": 0.07, "HSE06": 0.06}}, {"nucleus": "⁷¹Ga of atom 36", "is": "a metal with a share of the trapped electrons", "neighbours": "O at 1.82, 1.85 and 1.89 Å; nearest metal In at 2.89 Å", "from_the_defect_Å": 1.63, "in_the_perfect_film": "O at 1.81, 1.85, 1.86 and 1.87 Å; nearest metal In at 2.92 Å", "moved_from_there_Å": 0.28, "s_electrons_gained_in_r²SCAN": 0.05, "in_the_perfect_film_in_r²SCAN": {"C_Q_MHz": -12.4, "η": 0.97}, "C_Q_MHz": {"r²SCAN": 16.3, "LAK": 15.3, "HSE06": 17.0}, "η": {"r²SCAN": 0.67, "LAK": 0.72, "HSE06": 0.67}}], "other_atoms_within_4_Å": {"columns": "the atom (and its neighbours), its distance from the defect in Å, C_Q in MHz in the perfect film in r²SCAN, the same here in r²SCAN, LAK and HSE06, and η here in r²SCAN", "rows": ["In 8 (5 O, was 6 O) 2.24 173 209 204 225 0.86", "O 144 (InGaZn) 2.88 4.01 4.46 4.09 4.71 0.58", "O 122 (Ga2Zn) 3.00 4.65 4.74 4.45 4.91 0.91", "O 117 (In3Ga) 3.03 -3.58 -3.46 -3.33 -3.55 0.11", "O 124 (In3Ga) 3.13 -1.49 -2.20 -2.06 -2.26 0.35", "O 163 (InGa2) 3.25 4.99 4.54 4.22 4.78 0.48", "O 155 (In2Ga) 3.46 5.37 4.79 4.36 5.09 0.14", "O 83 (In3Ga) 3.49 3.25 2.74 2.59 2.87 0.49", "O 94 (In3Zn) 3.50 2.29 2.14 2.06 2.20 0.43", "O 95 (In3Zn) 3.50 -1.80 2.21 2.06 2.31 0.86", "O 105 (InZn3) 3.74 4.37 4.39 4.21 4.45 0.54", "O 160 (In2Ga) 3.75 5.44 5.05 4.66 5.30 0.48", "Zn 58 (4 O) 3.83 -13.2 -16.6 -16.8 -17.1 0.33", "In 21 (6 O) 3.89 138 161 159 170 0.66", "Ga 51 (5 O, was 4 O) 3.90 21.6 25.9 26.2 26.8 0.74"]}, "run_times": ["r²SCAN ground state, with core levels and field gradients, in VASP, 2 runs (170 to 171 atoms): 618 to 719 s each on 16 vCPUs (AMD EPYC, Intel Xeon).", "LAK ground state, with core levels and field gradients, in VASP (170 atoms): 473 s on 16 vCPUs (Intel Xeon).", "HSE06 ground state, with core levels and field gradients, in VASP (170 atoms): 2,895 s on 16 vCPUs (Intel Xeon)."]}